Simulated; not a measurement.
{"series": "The ions of Ti(O)X2, in the gas", "what_changes": "the ligand X", "about": "These values are gathered from the members' own records, and the series may have further members that aren't given here. A pair of members is compared in the methods that have both. The methods disagree on it if two put it in opposite orders, each by more than any stated margin, and it's otherwise too close to tell if one is within that margin. Signs are counted likewise. A percentage is null where the mean size is within the margin. Agreement between methods doesn't show that they're right.", "quantities": [{"quantity": "the vertical ionisation energy, in eV", "methods_and_checks": ["Single points in PySCF, in a triple-zeta basis with diffuse functions (quadruple zeta for CCSD(T)), on ωB97X-D3(BJ) structures, with a shared spin–orbit shift and, unless the value is vertical, zero-point energy. A member may never have been made. The check that follows covers only the members that are marked as within it. On 24 measured vertical ionisation energies of transition metals' compounds (d⁰ and d¹⁰ halides and oxides, metallocenes and two carbonyls), ωB97M-V is off by a mean of 0.22 eV (2.3%), which passes the limit of 5% that was set beforehand, as do its trends."], "members": [{"member": "Ti(O)H2 (X = H)", "ωB97M-V": 10.76, "PBE0-D3(BJ)": 10.5, "r²SCAN-D4": 10.37, "B2GP-PLYP-D3(BJ)": 10.41, "CCSD(T)": 10.52}, {"member": "TiOF2 (X = F)", "note": "ωB97M-V is 0.37 eV from CCSD(T) for this value, so the main value is unsure.", "ωB97M-V": 12.39, "PBE0-D3(BJ)": 12.24, "r²SCAN-D4": 12.06, "B2GP-PLYP-D3(BJ)": 12.79, "CCSD(T)": 12.76}, {"member": "TiOCl2 (X = Cl)", "ωB97M-V": 11.83, "PBE0-D3(BJ)": 11.41, "r²SCAN-D4": 11.15, "B2GP-PLYP-D3(BJ)": 12.29, "CCSD(T)": 11.87}, {"member": "TiOBr2 (X = Br)", "ωB97M-V": 10.99, "PBE0-D3(BJ)": 10.62, "r²SCAN-D4": 10.43, "B2GP-PLYP-D3(BJ)": 10.89, "CCSD(T)": 10.97}, {"member": "TiOI2 (X = I)", "ωB97M-V": 9.91, "PBE0-D3(BJ)": 9.58, "r²SCAN-D4": 9.44, "B2GP-PLYP-D3(BJ)": 9.73, "CCSD(T)": 9.83}, {"member": "TiO(OH)2 (X = OH, hydroxo)", "note": "ωB97M-V is 0.35 eV from CCSD(T) for this value, so the main value is unsure.", "ωB97M-V": 11.49, "PBE0-D3(BJ)": 11.36, "r²SCAN-D4": 11.03, "B2GP-PLYP-D3(BJ)": 11.82, "CCSD(T)": 11.84}], "agreement": {"margin": 0.05, "all methods": {"on_each_member's_sign": {"agree": 6, "disagree": 0}, "on_each_pair's_order": {"agree": 14, "disagree": 0, "too_close_to_tell": 1}}, "PBE0-D3(BJ) against ωB97M-V": {"on_each_member's_sign": {"agree": 6, "disagree": 0}, "on_each_pair's_order": {"agree": 14, "disagree": 0, "too_close_to_tell": 1}, "mean_difference": -0.277, "mean_absolute_difference_as_percent_of_the_mean_size": 2.5, "mean_absolute_difference_in_changes_between_members_as_percent_of_their_mean_size": 13.5}, "r²SCAN-D4 against ωB97M-V": {"on_each_member's_sign": {"agree": 6, "disagree": 0}, "on_each_pair's_order": {"agree": 15, "disagree": 0}, "mean_difference": -0.482, "mean_absolute_difference_as_percent_of_the_mean_size": 4.3, "mean_absolute_difference_in_changes_between_members_as_percent_of_their_mean_size": 14.1}, "B2GP-PLYP-D3(BJ) against ωB97M-V": {"on_each_member's_sign": {"agree": 6, "disagree": 0}, "on_each_pair's_order": {"agree": 15, "disagree": 0}, "mean_difference": 0.0933, "mean_absolute_difference_as_percent_of_the_mean_size": 2.7, "mean_absolute_difference_in_changes_between_members_as_percent_of_their_mean_size": 38.6}, "CCSD(T) against ωB97M-V": {"on_each_member's_sign": {"agree": 6, "disagree": 0}, "on_each_pair's_order": {"agree": 14, "disagree": 0, "too_close_to_tell": 1}, "mean_difference": 0.07, "mean_absolute_difference_as_percent_of_the_mean_size": 1.6, "mean_absolute_difference_in_changes_between_members_as_percent_of_their_mean_size": 27.3}}}, {"quantity": "the adiabatic ionisation energy, in eV", "methods_and_checks": ["Single points in PySCF, in a triple-zeta basis with diffuse functions (quadruple zeta for CCSD(T)), on ωB97X-D3(BJ) structures, with a shared spin–orbit shift and, unless the value is vertical, zero-point energy. A member may never have been made. Each ion has the lowest form that any start reached. Other isomers weren't searched for, and may lie lower. The check that follows covers only the members that are marked as within it. On 23 measured adiabatic ionisation energies of transition metals' compounds (small oxides, carbonyls, Cp compounds and three monofluorides), ωB97M-V is off by a mean of 0.22 eV (2.9%), which passes the limit of 5% that was set beforehand, as do its trends."], "members": [{"member": "Ti(O)H2 (X = H)", "note": "Ti(O)H2⁺ has 1 new O–H contact at a bonding distance (0.96 Å). So this value isn't comparable with an intact ion's. ωB97M-V is 0.46 eV from CCSD(T) for this value, so the main value is unsure. CCSD(T) is unsure, since its triples move it by 0.62 eV for this value.", "ωB97M-V": 7.0, "PBE0-D3(BJ)": 7.05, "r²SCAN-D4": 7.39, "B2GP-PLYP-D3(BJ)": 7.48, "CCSD(T)": 7.46}, {"member": "TiOF2 (X = F)", "ωB97M-V": 11.48, "PBE0-D3(BJ)": 11.35, "r²SCAN-D4": 11.22, "B2GP-PLYP-D3(BJ)": 11.82, "CCSD(T)": 11.77}, {"member": "TiOCl2 (X = Cl)", "ωB97M-V": 11.12, "PBE0-D3(BJ)": 10.96, "r²SCAN-D4": 10.9, "B2GP-PLYP-D3(BJ)": 11.04, "CCSD(T)": 11.17}, {"member": "TiOBr2 (X = Br)", "ωB97M-V": 10.3, "PBE0-D3(BJ)": 10.16, "r²SCAN-D4": 10.15, "B2GP-PLYP-D3(BJ)": 10.23, "CCSD(T)": 10.38}, {"member": "TiOI2 (X = I)", "note": "TiOI2⁺ has 1 new I–I contact at a bonding distance (3.18 Å). So this value isn't comparable with an intact ion's.", "ωB97M-V": 9.36, "PBE0-D3(BJ)": 9.23, "r²SCAN-D4": 9.23, "B2GP-PLYP-D3(BJ)": 9.26, "CCSD(T)": 9.41}, {"member": "TiO(OH)2 (X = OH, hydroxo)", "ωB97M-V": 10.16, "PBE0-D3(BJ)": 10.02, "r²SCAN-D4": 9.93, "B2GP-PLYP-D3(BJ)": 10.43, "CCSD(T)": 10.38}], "agreement": {"margin": 0.05, "all methods": {"on_each_member's_sign": {"agree": 6, "disagree": 0}, "on_each_pair's_order": {"agree": 14, "disagree": 1}}, "PBE0-D3(BJ) against ωB97M-V": {"on_each_member's_sign": {"agree": 6, "disagree": 0}, "on_each_pair's_order": {"agree": 15, "disagree": 0}, "mean_difference": -0.108, "mean_absolute_difference_as_percent_of_the_mean_size": 1.3, "mean_absolute_difference_in_changes_between_members_as_percent_of_their_mean_size": 3.9}, "r²SCAN-D4 against ωB97M-V": {"on_each_member's_sign": {"agree": 6, "disagree": 0}, "on_each_pair's_order": {"agree": 15, "disagree": 0}, "mean_difference": -0.1, "mean_absolute_difference_as_percent_of_the_mean_size": 2.3, "mean_absolute_difference_in_changes_between_members_as_percent_of_their_mean_size": 13.0}, "B2GP-PLYP-D3(BJ) against ωB97M-V": {"on_each_member's_sign": {"agree": 6, "disagree": 0}, "on_each_pair's_order": {"agree": 14, "disagree": 1}, "mean_difference": 0.14, "mean_absolute_difference_as_percent_of_the_mean_size": 2.3, "mean_absolute_difference_in_changes_between_members_as_percent_of_their_mean_size": 16.2}, "CCSD(T) against ωB97M-V": {"on_each_member's_sign": {"agree": 6, "disagree": 0}, "on_each_pair's_order": {"agree": 14, "disagree": 0, "too_close_to_tell": 1}, "mean_difference": 0.192, "mean_absolute_difference_as_percent_of_the_mean_size": 1.9, "mean_absolute_difference_in_changes_between_members_as_percent_of_their_mean_size": 10.5}}}, {"quantity": "the adiabatic electron affinity, in eV", "methods_and_checks": ["Single points in PySCF, in a triple-zeta basis with diffuse functions (quadruple zeta for CCSD(T)), on ωB97X-D3(BJ) structures, with a shared spin–orbit shift and, unless the value is vertical, zero-point energy. A member may never have been made. Each ion has the lowest form that any start reached. Other isomers weren't searched for, and may lie lower. The check that follows covers only the members that are marked as within it. On 36 measured adiabatic electron affinities of transition metals' compounds (mostly oxides and carbonyls, with only two halides), ωB97M-V is off by a mean of 0.20 eV (9.8%), which passes the limit of 12% that was set beforehand, as do its trends."], "members": [{"member": "Ti(O)H2 (X = H)", "note": "It's within the check.", "ωB97M-V": 1.8, "PBE0-D3(BJ)": 1.74, "r²SCAN-D4": 1.67, "B2GP-PLYP-D3(BJ)": 1.54, "CCSD(T)": 1.64}, {"member": "TiOF2 (X = F)", "ωB97M-V": 1.92, "PBE0-D3(BJ)": 1.88, "r²SCAN-D4": 1.82, "B2GP-PLYP-D3(BJ)": 1.69, "CCSD(T)": 1.78}, {"member": "TiOCl2 (X = Cl)", "ωB97M-V": 2.63, "PBE0-D3(BJ)": 2.52, "r²SCAN-D4": 2.42, "B2GP-PLYP-D3(BJ)": 2.3, "CCSD(T)": 2.39}, {"member": "TiOBr2 (X = Br)", "ωB97M-V": 2.79, "PBE0-D3(BJ)": 2.65, "r²SCAN-D4": 2.53, "B2GP-PLYP-D3(BJ)": 2.41, "CCSD(T)": 2.53}, {"member": "TiOI2 (X = I)", "ωB97M-V": 3.03, "PBE0-D3(BJ)": 2.84, "r²SCAN-D4": 2.71, "B2GP-PLYP-D3(BJ)": 2.56, "CCSD(T)": 2.71}, {"member": "TiO(OH)2 (X = OH, hydroxo)", "ωB97M-V": 1.23, "PBE0-D3(BJ)": 1.2, "r²SCAN-D4": 1.17, "B2GP-PLYP-D3(BJ)": 1.0, "CCSD(T)": 1.14}], "agreement": {"margin": 0.05, "all methods": {"on_each_member's_sign": {"agree": 6, "disagree": 0}, "on_each_pair's_order": {"agree": 15, "disagree": 0}}, "PBE0-D3(BJ) against ωB97M-V": {"on_each_member's_sign": {"agree": 6, "disagree": 0}, "on_each_pair's_order": {"agree": 15, "disagree": 0}, "mean_difference": -0.095, "mean_absolute_difference_as_percent_of_the_mean_size": 4.3, "mean_absolute_difference_in_changes_between_members_as_percent_of_their_mean_size": 9.1}, "r²SCAN-D4 against ωB97M-V": {"on_each_member's_sign": {"agree": 6, "disagree": 0}, "on_each_pair's_order": {"agree": 15, "disagree": 0}, "mean_difference": -0.18, "mean_absolute_difference_as_percent_of_the_mean_size": 8.1, "mean_absolute_difference_in_changes_between_members_as_percent_of_their_mean_size": 14.7}, "B2GP-PLYP-D3(BJ) against ωB97M-V": {"on_each_member's_sign": {"agree": 6, "disagree": 0}, "on_each_pair's_order": {"agree": 15, "disagree": 0}, "mean_difference": -0.317, "mean_absolute_difference_as_percent_of_the_mean_size": 14.2, "mean_absolute_difference_in_changes_between_members_as_percent_of_their_mean_size": 13.6}, "CCSD(T) against ωB97M-V": {"on_each_member's_sign": {"agree": 6, "disagree": 0}, "on_each_pair's_order": {"agree": 15, "disagree": 0}, "mean_difference": -0.202, "mean_absolute_difference_as_percent_of_the_mean_size": 9.0, "mean_absolute_difference_in_changes_between_members_as_percent_of_their_mean_size": 12.5}}}, {"quantity": "the peak of the total cross section for ionisation by electrons, in Å²", "methods_and_checks": ["The binary-encounter-Bethe (BEB) model, on PySCF's Hartree–Fock orbitals with its threshold moved to DFT's ionisation energy, or on G₀W₀'s levels from ωB97X-D3(BJ). Both have core potentials beyond Ne. On 1 measured peak cross section of a transition metal's compound, BEB on Hartree–Fock's levels is off by 0.30 Å² (2.0%), but that is too few to judge."], "members": [{"member": "Ti(O)H2 (X = H)", "BEB on Hartree–Fock's levels": 5.89, "BEB on G₀W₀'s levels": 6.47}, {"member": "TiOF2 (X = F)", "BEB on Hartree–Fock's levels": 6.14, "BEB on G₀W₀'s levels": 7.24}, {"member": "TiOCl2 (X = Cl)", "BEB on Hartree–Fock's levels": 10.1, "BEB on G₀W₀'s levels": 11.4}, {"member": "TiOBr2 (X = Br)", "BEB on Hartree–Fock's levels": 11.7, "BEB on G₀W₀'s levels": 13.1}, {"member": "TiOI2 (X = I)", "BEB on Hartree–Fock's levels": 14.1, "BEB on G₀W₀'s levels": 15.6}, {"member": "TiO(OH)2 (X = OH, hydroxo)", "BEB on Hartree–Fock's levels": 8.21, "BEB on G₀W₀'s levels": 9.36}], "agreement": {"BEB on G₀W₀'s levels against BEB on Hartree–Fock's levels": {"on_each_member's_sign": {"agree": 6, "disagree": 0}, "on_each_pair's_order": {"agree": 15, "disagree": 0}, "mean_difference": 1.17, "mean_absolute_difference_as_percent_of_the_mean_size": 12.5, "mean_absolute_difference_in_changes_between_members_as_percent_of_their_mean_size": 9.5}}}, {"quantity": "the mean static electronic polarisability, in Å³", "methods_and_checks": ["ωB97M-V without its VV10 term, in PySCF, with all electrons in x2c-TZVPPall and diffuse functions. The polarisability is the electronic part alone, from the dipole in small static fields. The check that follows covers only the members that are marked as within it. On 16 measured polarisabilities (of hydrides, halides, three metallocenes and OsO4), ωB97M-V is off by a mean of 0.31 Å³ (3.6%), which passes the limit of 6% that was set beforehand, as do its trends."], "members": [{"member": "Ti(O)H2 (X = H)", "ωB97M-V": 6.1}, {"member": "TiOF2 (X = F)", "ωB97M-V": 4.68}, {"member": "TiOCl2 (X = Cl)", "ωB97M-V": 9.34}, {"member": "TiOBr2 (X = Br)", "ωB97M-V": 11.8}, {"member": "TiOI2 (X = I)", "ωB97M-V": 16.1}, {"member": "TiO(OH)2 (X = OH, hydroxo)", "ωB97M-V": 6.48}]}]}